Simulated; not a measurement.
{"formula": "C9H9ClCuN5", "space_group": "P-1", "property": "effective masses", "method": {"name": "r²SCAN+rVV10 without spin–orbit coupling or phonons, as the bare bands' conductivity masses, averaged over each edge's carriers at 300 K", "program": "The DFT code and BoltzTraP2 26.3.1"}, "notes": ["A carrier's mass is the harmonic mean over directions.", "The distance to the next band is the least at one k-point, among the states within 0.1 eV of the edge.", "A density-of-states mass gives the effective density of states at 300 K, and can lie under the conductivity mass where a band isn't parabolic.", "Values are capped at 50 mₑ. A heavier mass is only rough, and the interpolation's noise can make it far too light.", "Coordinates of k are in the reciprocal axes of the conventional cell.", "The remaining notes are on the crystal's structure and ground state.", "r²SCAN binds monovalent Cu in halides too weakly against divalent Cu and the metal, by 0.3 to 0.5 eV for each Cu atom in our tests against measurement. So it makes the real CuCl, CuBr and CuI unstable, and halides with less Cu too stable.", "r²SCAN+rVV10 puts Cu's and Ag's filled d levels too high, so such a compound's gap is typically 0.6 to 1.1 eV too narrow, and can close."], "caution": "Some of these results are doubtful; see the notes after them.", "structure": {"cell": {"a": 7.215, "b": 7.451, "c": 9.702, "alpha": 82.77, "beta": 77.56, "gamma": 85.23}, "sites": [["Cu", "2i", 0.1623, 0.3305, 0.3871], ["C", "2i", 0.0796, 0.1458, 0.6637], ["C", "2i", 0.1729, 0.8103, 0.9277], ["C", "2i", 0.1957, 0.1094, 0.5211], ["C", "2i", 0.1983, 0.5871, 0.1337], ["C", "2i", 0.2828, 0.7157, 0.0267], ["C", "2i", 0.3689, 0.184, 0.4628], ["C", "2i", 0.4379, 0.3307, 0.8752], ["C", "2i", 0.4665, 0.547, 0.2301], ["C", "2i", 0.47, 0.7555, 0.0213], ["N", "2i", 0.0135, 0.212, 0.064], ["N", "2i", 0.0663, 0.0949, 0.1627], ["N", "2i", 0.0864, 0.9933, 0.7736], ["N", "2i", 0.239, 0.9398, 0.8252], ["N", "2i", 0.2875, 0.5055, 0.2341], ["H", "2i", 0.0708, 0.8287, 0.3383], ["H", "2i", 0.0551, 0.5481, 0.1401], ["H", "2i", 0.1289, 0.2634, 0.6989], ["H", "2i", 0.1598, -0.0083, 0.479], ["H", "2i", 0.2918, 0.3047, 0.8781], ["H", "2i", 0.4291, 0.2726, 0.5204], ["H", "2i", 0.4666, 0.1264, 0.3758], ["H", "2i", 0.4583, 0.1483, 0.0625], ["H", "2i", 0.4648, 0.5222, 0.6877], ["Cl", "2i", 0.1501, 0.614, 0.596]], "relaxed_in": "r²SCAN+rVV10", "starting_structure": "a measured one from the Crystallography Open Database"}, "values": {"electron_mass_mₑ": 3.1, "electron_masses_by_direction_mₑ": {"at 14° from [1−10]": 1.8, "at 16° from [110]": 3.1, "at 7° from the normal to the ab plane": 9.5}, "electron_density_of_states_mass_mₑ": 3.0, "effective_density_of_conduction_states_at_300_K_per_cm3": 1.3e+20, "conduction_bottom_at": "Γ", "distance_to_the_next_conduction_band_eV": 0.32, "hole_mass_mₑ": 19, "hole_masses_by_direction_mₑ": {"at 6° from the normal to the ac plane": 7.2, "at 4° from a": "over 50", "at 4° from the normal to the ab plane": "over 50"}, "hole_density_of_states_mass_mₑ": 14, "effective_density_of_valence_states_at_300_K_per_cm3": 1.3e+21, "valence_top_at": "zone-boundary point k = (0, 0, 0.5)", "distance_to_the_next_valence_band_eV": 0.01}, "ground_state": {"method": "r²SCAN+rVV10", "program": "dft", "energy_above_hull_meV_per_atom": 281, "magnetic_order": "none"}, "notes_on_the_results": {"notes": ["The valence band comes within 0.02 eV of its top at Γ too.", "Holes, whose edge lies at the zone-boundary point k = (0, 0, 0.5): 7.21 mₑ at 6° from the normal to the ac plane, 50 at 4° from a and 390 at 4° from the normal to the ab plane, with a harmonic mean of 18.6. Their band comes within 0.02 eV of that edge at Γ, where the gap counts as direct. Their density-of-states mass, with all bands and valleys, is 14.2 mₑ. At the edge's own wavevector, the next band lies 0.16 eV lower. Among the states within 0.1 eV of the edge, that vertical distance falls to about 0.01 eV.", "The remaining notes are on the crystal's structure and ground state.", "Its volume ends 6% smaller than in the measured structure from which it began. The calculation leaves out thermal and zero-point expansion."], "on_the_method": {"known_error": "We have no test on bands as narrow as its electrons' and holes', whose masses depend strongly on the functional, and whose real carriers often hop as small polarons."}}, "run_times": {"this_property": ["r²SCAN+rVV10 single point with band energies, 6 runs (50 atoms, 24 k-points): from 11 s (bands at 1 k-point) to 56 s (bands at 320 k-points) on 16 vCPUs (AMD EPYC), summing to 3.3 min.", "BoltzTraP2, band interpolation and Boltzmann transport (50 atoms, 8 bands, 384 irreducible k-points): 5 s on 4 vCPUs (Intel Xeon).", "Together these used 54 vCPU-minutes."]}}